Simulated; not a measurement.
{"series": "Ions by the loss of H from TiCpHₙ, in the gas", "what_changes": "the number of H ligands, n", "about": "These values are gathered from the members' own records, and the series may have further members that aren't given here. A pair of members is compared in the methods that have both. The methods disagree on it if two put it in opposite orders, each by more than any stated margin, and it's otherwise too close to tell if one is within that margin. Signs are counted likewise. A percentage is null where the mean size is within the margin. Agreement between methods doesn't show that they're right.", "quantities": [{"quantity": "the threshold at 0 K of dissociative attachment, with the electron on what is lost, in eV", "methods_and_checks": ["A threshold is the least energy that an electron has to bring for the parts at rest, with no barrier or resonance calculated, and a negative one means that the step gives out energy. Single points in PySCF, in a triple-zeta basis with diffuse functions (quadruple zeta for CCSD(T)), on ωB97X-D3(BJ) structures, with a shared spin–orbit shift and, unless the value is vertical, zero-point energy. A member may never have been made. Each ion has the lowest form that any start reached. Other isomers weren't searched for, and may lie lower. Thresholds of attachment aren't checked against measurements."], "members": [{"member": "e⁻ + TiCpH → TiCp + H⁻", "note": "The doublet of TiCp lies too close to its quartet to be sure of its spin.", "ωB97M-V": 2.49, "PBE0-D3(BJ)": 2.45, "r²SCAN-D4": 2.4, "B2GP-PLYP-D3(BJ)": 2.6, "CCSD(T)": 2.48}, {"member": "e⁻ + TiCpH2 → TiCpH + H⁻", "ωB97M-V": 1.66, "PBE0-D3(BJ)": 1.73, "r²SCAN-D4": 1.77, "B2GP-PLYP-D3(BJ)": 1.87, "CCSD(T)": 1.81}, {"member": "e⁻ + TiCpH3 → TiCpH2 + H⁻", "ωB97M-V": 1.52, "PBE0-D3(BJ)": 1.66, "r²SCAN-D4": 1.81, "B2GP-PLYP-D3(BJ)": 1.89, "CCSD(T)": 1.76}], "agreement": {"margin": 0.05, "all methods": {"on_each_member's_sign": {"agree": 3, "disagree": 0}, "on_each_pair's_order": {"agree": 2, "disagree": 0, "too_close_to_tell": 1}}, "PBE0-D3(BJ) against ωB97M-V": {"on_each_member's_sign": {"agree": 3, "disagree": 0}, "on_each_pair's_order": {"agree": 3, "disagree": 0}, "mean_difference": 0.0567, "mean_absolute_difference_as_percent_of_the_mean_size": 4.4, "mean_absolute_difference_in_changes_between_members_as_percent_of_their_mean_size": 18.6}, "r²SCAN-D4 against ωB97M-V": {"on_each_member's_sign": {"agree": 3, "disagree": 0}, "on_each_pair's_order": {"agree": 2, "disagree": 0, "too_close_to_tell": 1}, "mean_difference": 0.103, "mean_absolute_difference_as_percent_of_the_mean_size": 8.6, "mean_absolute_difference_in_changes_between_members_as_percent_of_their_mean_size": 39.2}, "B2GP-PLYP-D3(BJ) against ωB97M-V": {"on_each_member's_sign": {"agree": 3, "disagree": 0}, "on_each_pair's_order": {"agree": 2, "disagree": 0, "too_close_to_tell": 1}, "mean_difference": 0.23, "mean_absolute_difference_as_percent_of_the_mean_size": 12.2, "mean_absolute_difference_in_changes_between_members_as_percent_of_their_mean_size": 26.8}, "CCSD(T) against ωB97M-V": {"on_each_member's_sign": {"agree": 3, "disagree": 0}, "on_each_pair's_order": {"agree": 2, "disagree": 0, "too_close_to_tell": 1}, "mean_difference": 0.127, "mean_absolute_difference_as_percent_of_the_mean_size": 7.1, "mean_absolute_difference_in_changes_between_members_as_percent_of_their_mean_size": 25.8}}}, {"quantity": "the threshold at 0 K of dissociative ionisation, in eV", "methods_and_checks": ["A threshold is the least energy that an electron has to bring for the parts at rest, with no barrier or resonance calculated, and a negative one means that the step gives out energy. Single points in PySCF, in a triple-zeta basis with diffuse functions (quadruple zeta for CCSD(T)), on ωB97X-D3(BJ) structures, with a shared spin–orbit shift and, unless the value is vertical, zero-point energy. A member may never have been made. Each ion has the lowest form that any start reached. Other isomers weren't searched for, and may lie lower. The check that follows covers only the members that are marked as within it. On 16 measured thresholds of dissociative ionisation (of halomethanes, three hydrides and three carbonyls), ωB97M-V is off by a mean of 0.25 eV (2.1%), which passes the limit of 3% that was set beforehand, as do its trends."], "members": [{"member": "e⁻ + TiCpH → TiCp⁺ + H + 2 e⁻", "ωB97M-V": 8.67, "PBE0-D3(BJ)": 8.53, "r²SCAN-D4": 8.61, "B2GP-PLYP-D3(BJ)": 8.63, "CCSD(T)": 8.78}, {"member": "e⁻ + TiCpH2 → TiCpH⁺ + H + 2 e⁻", "ωB97M-V": 9.04, "PBE0-D3(BJ)": 8.89, "r²SCAN-D4": 8.99, "B2GP-PLYP-D3(BJ)": 8.97, "CCSD(T)": 9.16}, {"member": "e⁻ + TiCpH3 → TiCpH2⁺ (rearranged) + H + 2 e⁻", "note": "TiCpH2⁺ has 1 new H–H contact at a bonding distance (0.78 Å). So this value isn't comparable with an intact ion's.", "ωB97M-V": 8.64, "PBE0-D3(BJ)": 8.49, "r²SCAN-D4": 8.81, "B2GP-PLYP-D3(BJ)": 8.73, "CCSD(T)": 8.99}], "agreement": {"margin": 0.05, "all methods": {"on_each_member's_sign": {"agree": 3, "disagree": 0}, "on_each_pair's_order": {"agree": 2, "disagree": 0, "too_close_to_tell": 1}}, "PBE0-D3(BJ) against ωB97M-V": {"on_each_member's_sign": {"agree": 3, "disagree": 0}, "on_each_pair's_order": {"agree": 2, "disagree": 0, "too_close_to_tell": 1}, "mean_difference": -0.147, "mean_absolute_difference_as_percent_of_the_mean_size": 1.7, "mean_absolute_difference_in_changes_between_members_as_percent_of_their_mean_size": 2.5}, "r²SCAN-D4 against ωB97M-V": {"on_each_member's_sign": {"agree": 3, "disagree": 0}, "on_each_pair's_order": {"agree": 2, "disagree": 0, "too_close_to_tell": 1}, "mean_difference": 0.02, "mean_absolute_difference_as_percent_of_the_mean_size": 1.1, "mean_absolute_difference_in_changes_between_members_as_percent_of_their_mean_size": 57.5}, "B2GP-PLYP-D3(BJ) against ωB97M-V": {"on_each_member's_sign": {"agree": 3, "disagree": 0}, "on_each_pair's_order": {"agree": 2, "disagree": 0, "too_close_to_tell": 1}, "mean_difference": -0.00667, "mean_absolute_difference_as_percent_of_the_mean_size": 0.8, "mean_absolute_difference_in_changes_between_members_as_percent_of_their_mean_size": 40.0}, "CCSD(T) against ωB97M-V": {"on_each_member's_sign": {"agree": 3, "disagree": 0}, "on_each_pair's_order": {"agree": 2, "disagree": 0, "too_close_to_tell": 1}, "mean_difference": 0.193, "mean_absolute_difference_as_percent_of_the_mean_size": 2.2, "mean_absolute_difference_in_changes_between_members_as_percent_of_their_mean_size": 60.0}}}, {"quantity": "the threshold at 0 K of dissociative attachment, with the electron on what remains, in eV", "methods_and_checks": ["A threshold is the least energy that an electron has to bring for the parts at rest, with no barrier or resonance calculated, and a negative one means that the step gives out energy. Single points in PySCF, in a triple-zeta basis with diffuse functions (quadruple zeta for CCSD(T)), on ωB97X-D3(BJ) structures, with a shared spin–orbit shift and, unless the value is vertical, zero-point energy. A member may never have been made. Each ion has the lowest form that any start reached. Other isomers weren't searched for, and may lie lower. Thresholds of attachment aren't checked against measurements."], "members": [{"member": "e⁻ + TiCpH → TiCp⁻ + H", "note": "The methods disagree on the spin of TiCp⁻: the quintet is lower in PBE0-D3(BJ) and r²SCAN-D4, by up to 0.15 eV. The relaxed TiCp⁻ is taken as the triplet in every method. In r²SCAN-D4, TiCp⁻ slid away from the electronic state that it started in.", "ωB97M-V": 2.72, "PBE0-D3(BJ)": 2.7, "r²SCAN-D4": 2.69, "B2GP-PLYP-D3(BJ)": 2.67, "CCSD(T)": 2.61}, {"member": "e⁻ + TiCpH2 → TiCpH⁻ + H", "note": "The doublet of TiCpH⁻ lies too close to its quartet to be sure of its spin.", "ωB97M-V": 2.25, "PBE0-D3(BJ)": 1.95, "r²SCAN-D4": 1.94, "B2GP-PLYP-D3(BJ)": 2.16, "CCSD(T)": 2.29}, {"member": "e⁻ + TiCpH3 → TiCpH2⁻ + H", "ωB97M-V": 1.3, "PBE0-D3(BJ)": 1.29, "r²SCAN-D4": 1.5, "B2GP-PLYP-D3(BJ)": 1.59, "CCSD(T)": 1.65}], "agreement": {"margin": 0.05, "all methods": {"on_each_member's_sign": {"agree": 3, "disagree": 0}, "on_each_pair's_order": {"agree": 3, "disagree": 0}}, "PBE0-D3(BJ) against ωB97M-V": {"on_each_member's_sign": {"agree": 3, "disagree": 0}, "on_each_pair's_order": {"agree": 3, "disagree": 0}, "mean_difference": -0.11, "mean_absolute_difference_as_percent_of_the_mean_size": 5.3, "mean_absolute_difference_in_changes_between_members_as_percent_of_their_mean_size": 20.4}, "r²SCAN-D4 against ωB97M-V": {"on_each_member's_sign": {"agree": 3, "disagree": 0}, "on_each_pair's_order": {"agree": 3, "disagree": 0}, "mean_difference": -0.0467, "mean_absolute_difference_as_percent_of_the_mean_size": 8.6, "mean_absolute_difference_in_changes_between_members_as_percent_of_their_mean_size": 35.9}, "B2GP-PLYP-D3(BJ) against ωB97M-V": {"on_each_member's_sign": {"agree": 3, "disagree": 0}, "on_each_pair's_order": {"agree": 3, "disagree": 0}, "mean_difference": 0.05, "mean_absolute_difference_as_percent_of_the_mean_size": 6.9, "mean_absolute_difference_in_changes_between_members_as_percent_of_their_mean_size": 26.8}, "CCSD(T) against ωB97M-V": {"on_each_member's_sign": {"agree": 3, "disagree": 0}, "on_each_pair's_order": {"agree": 3, "disagree": 0}, "mean_difference": 0.0933, "mean_absolute_difference_as_percent_of_the_mean_size": 8.0, "mean_absolute_difference_in_changes_between_members_as_percent_of_their_mean_size": 32.4}}}]}